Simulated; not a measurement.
{"formula": "MgZrNi4", "space_group": "F-43m", "property": "optical response and colour of a metal", "method": {"name": "r²SCAN", "program": "dft", "known_error": "In our tests on 21 metals, its reflectance near 633 nm missed the measured one by 4 percentage points in the median, but by 19 to 28 in copper, TiN and AuAl₂, and in an earlier test by 38 in VN."}, "notes": ["The spectrum is that of independent particles, without local fields or spin–orbit coupling. The free electrons' damping isn't calculated, but taken as 0.1 eV. The transitions between bands are smeared by 0.1 eV, and their lifetimes, which would smooth peaks and dips, are left out.", "A reflectance is a flat surface's at normal incidence, and the colour is that of its mirror reflection in daylight. They and ε are means over polarisations. The film is free-standing and has that mean ε, and the sunlight is AM1.5G. The sphere is far smaller than the wavelength, and a value for a range is a mean over photon energy. The dip is the lowest clear local minimum from 390 to 750 nm, and its place is only rough.", "The lowest plasmon is taken as the first energy at which ε₁ rises through zero with an ε₂ under 2, or under 5 if that zero is sharp. The strongest peak of energy loss can lie far higher. Over 8 eV ε₁ often grazes zero, so the plasmon can be many eV wide, and another zero could have counted. Its energy hasn't been tested against measurement."], "structure": {"cell": {"a": 6.803}, "sites": [["Mg", "4a", 0, 0, 0], ["Zr", "4c", 0.25, 0.25, 0.25], ["Ni", "16e", 0.6258, 0.6258, 0.6258]], "relaxed_in": "r²SCAN", "starting_structure": "a calculated one, made by putting other elements into a structure from the Materials Project or the Crystallography Open Database and relaxing it with the learned potential PET-OMat"}, "values": {"unscreened_plasma_energy_of_free_electrons_eV": 2.81, "lowest_plasmon_eV": 8.56, "interband_onset_eV": null, "reflectance_percent": {"450 nm": 53, "550 nm": 53, "633 nm": 60, "650 nm": 62}, "permittivity_at_633_nm": {"ε1": -6.9, "ε2": 16}, "dip_in_reflectance": {"wavelength_nm": 490, "reflectance_percent": 46}, "interband_ε2": {"0.5 eV": 142, "0.75 eV": 69, "1 eV": 38, "1.25 eV": 41, "1.5 eV": 37, "2 eV": 16, "3 eV": 16, "5 eV": 9.1}, "plasmonic_quality_−ε1/ε2_at_633_nm": 0.43, "colour_CIELAB": {"L*": 78, "a*": 6, "b*": 1, "C*": 6}, "sunlight_absorbed_by_an_opaque_piece_percent": 37, "daylight_through_a_10_nm_film_percent": 28, "absorption_of_a_small_sphere_in_water_um2_per_um3": {"400 to 700 nm": 16, "700 to 1350 nm": 3.9}, "mean_interband_ε2_from_800_to_2500_nm": 61}, "ground_state": {"method": "r²SCAN", "program": "dft", "energy_above_hull_meV_per_atom": 0, "magnetic_order": "none"}, "notes_on_the_results": {"notes": ["The mean ε₁ first rises through zero at 0.28 eV, but with an ε₂ of 153 that is too damped to count as a plasmon. The lowest zero that is sharp, or has little loss, is the plasmon at 8.56 eV.", "Up to 8 eV, the mean ε₂ of the transitions between bands has local peaks of 19 at 2.8 eV, 14 at 4.4 eV and 3.4 at 7.0 eV. It is already over 1 at 0.3 eV, the lowest energy that is looked at, so no onset is given. A clear window, in which it stays under 1 just above the plasmon, is looked for only where the plasmon lies under 5 eV.", "Between 0.5 and 5 eV, a small sphere of it in water absorbs with its most prominent peak at 2.44 eV, where its cross-section for each volume is 18 μm² per μm³ and ε is −0.61 + 14i. By 5 eV that cross-section has risen further, to 58. The sphere's plasmon needs ε₁ near −3.5 and a small ε₂."]}, "run_times": {"this_property": ["r²SCAN single point with independent-particle optics (6 atoms, 9×9×9 k-mesh, 51 empty bands): 5.8 min on 4 vCPUs (AMD EPYC)."]}}